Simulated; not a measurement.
{"material": "VCo₂Ga on c-BN(001)", "family": "contacts to nitride semiconductors", "design": {"semiconductor": "c-BN", "face": "(001)", "contact": "VCo2Ga"}, "name": "VCo₂Ga on c-BN(001)", "semiconductor": "c-BN", "semiconductor_face": "(001)", "contact": "VCo2Ga", "contact_structure": "relaxed from COD 1524871", "contact_space_group": "Fm-3m", "spin": "collinear, started from parallel moments", "terminating_element": null, "segregated_element": null, "method": "Periodic cells of alternating semiconductor and contact, each with two interfaces and its own orientation of the contact, which takes the strain. The learned potential PET-MAD chose each cell's endings and arrangement. Our DFT code then relaxed all but the semiconductor's middle in r²SCAN (PAW, 480 eV). A barrier joins r²SCAN's Fermi level to the bulk's HSE06 band edges through the electrostatic potential in that middle, with spin–orbit coupling in the valence edge. It and the interface energy are means of the cell's two interfaces. The interface energy is against the bulk semiconductor and the strained contact, whose strain energy is r²SCAN's, at the chemical potentials given, which are in the middle of any range that is left free, and against the pure element for any added atoms. What any stress in that crystal adds to their difference is taken out. The comparison with measurements doesn't test that strain energy. The interface energy with no reservoir has each cell at the potentials that favour it least, of those that the two crystals allow. A relaxation has settled once its forces are under 0.12 eV/Å and the next step promises under 0.03 eV, or once they are under 0.35 eV/Å and two steps have gained under 0.03 eV.", "check_against_measurements": {"summary": "This method failed its comparison with measurements on such contacts. Against published electron barriers of 13 contacts on GaN and AlN, it was 1.16 eV off (root mean square), though studies of n-type and p-type layers differ by more than that among themselves. Within one study, the difference between two contacts was 1.00 eV off, which is worse than the 0.42 eV of predicting none. AlGaN₂, BN, most compounds and interface energies are unchecked. That comparison came before the search was made to favour stoichiometric faces, and a rerun of most of its cases was still worse than predicting none. The calculated gaps of GaN and AlN are 3.15 and 5.61 eV, against a measured 3.43 (Liu et al., MRS Proceedings) and 6.02 (Physical Review B 82, 075208, 2010). So these values are this method's, and aren't known to be a real contact's.", "properties": {}}, "notes": ["with one cell, the barrier is that of the arrangement found, and another search could give a different one", "every interface is clean and at 0 K; the search lets the outer 3 to 4 Å of each crystal mix, which for a reactive metal can take up most or all of the contact, as that may be only 11 Å thick", "the search is short and can miss the lowest arrangement, and the barriers have no image lowering or band bending", "the k-mesh is shifted to leave out the zone's centre, so states at a band's very edge aren't sampled; a negative barrier means that the Fermi level lies in the band, and its size is rough", "VASP supplied the band edges' small steps from the k-mesh to the true extrema, and the spin–orbit shift", "in choosing the cells, any more or less N than a stoichiometric face has was priced at whichever end of the semiconductor's range of chemical potentials favours it least"], "electron_barrier_eV": 2.32, "hole_barrier_eV": 3.46, "hse06_band_gap_eV": 5.78, "interface_energy_J_per_m2": 4.65, "interface_energy_with_no_reservoir_J_per_m2": null, "values_are": "means over the cells", "cells_without_a_result": 0, "barrier_standard_error_eV": 0.27, "barrier_standard_error_is": "from the 0.27 eV by which such a contact's cells usually scatter", "chemical_potentials_against_the_elements_eV": {"B": -1.32, "N": -1.32, "V": -0.44, "Co": -0.22, "Ga": -0.44}, "cells": [{"contact_face": "(100)", "contact_strains_percent": [-0.1, -0.1], "area_angstrom2": 32.6, "formula": "B56Co17Ga9N56V10", "electron_barrier_eV": 2.32, "hole_barrier_eV": 3.46, "interface_energy_J_per_m2": 4.65, "rough_electron_barriers_at_the_semiconductors_upper_and_lower_faces_from_the_field_in_its_middle_eV": [2.37, 2.26], "k_mesh": [6, 6, 1], "largest_force_eV_per_angstrom": 0.218, "relaxation_settled": true, "thickest_mixed_layer_angstrom": 0.0, "contact_atoms": 36, "contact_atoms_over_3.6_angstrom_from_the_semiconductors": 22, "structure_from_the_learned_potential": {"lattice_angstrom": [[2.555, 5.11, 0.0], [-5.11, 2.555, 0.0], [2.41, 0.335, 34.13]], "species": ["Ga", "Ga", "V", "V", "Co", "Co", "Co", "Co", "V", "Ga", "V", "Ga", "Co", "N", "N", "B", "B", "B", "B", "B", "N", "N", "N", "N", "N", "B", "B", "B", "B", "B", "N", "N", "N", "N", "N", "B", "B", "B", "B", "B", "N", "N", "N", "N", "N", "B", "B", "B", "B", "B", "N", "N", "N", "N", "N", "B", "B", "B", "B", "B", "N", "N", "N", "N", "N", "B", "B", "B", "B", "B", "N", "N", "N", "N", "N", "B", "B", "B", "B", "B", "N", "N", "N", "N", "N", "B", "B", "B", "B", "B", "N", "N", "N", "N", "N", "B", "B", "B", "B", "B", "N", "N", "N", "N", "N", "B", "B", "B", "B", "B", "N", "N", "N", "N", "N", "B", "B", "B", "B", "B", "N", "N", "N", "N", "B", "V", "V", "Co", "Ga", "Co", "Co", "Co", "V", "Ga", "Ga", "V", "Co", "Co", "Co", "Co", "V", "V", "Ga", "Ga", "Co", "Co", "Co", "Co"], "cartesian_positions_angstrom": [[-1.961, 1.376, -14.419], [-3.251, 5.211, -14.39], [-0.652, 3.968, -14.316], [-4.454, 2.656, -14.326], [1.304, 4.579, -13.031], [-2.497, 3.363, -13.007], [-0.069, 2.036, -13.002], [-1.401, 5.824, -12.927], [-2.109, 1.364, -11.752], [-4.645, 2.766, -11.461], [-3.141, 5.31, -11.375], [-0.468, 3.85, -11.356], [-2.587, 3.385, -10.513], [-2.527, 6.433, -9.92], [-2.534, 1.422, -9.88], [-1.287, 6.399, -9.066], [1.434, 3.836, -9.022], [-1.501, 3.817, -8.958], [-3.573, 3.815, -8.921], [-1.521, 1.299, -8.878], [1.276, 2.564, -8.157], [1.265, 5.113, -8.169], [-1.278, 5.1, -8.136], [-1.236, 2.543, -8.114], [-3.847, 2.559, -8.079], [-0.019, 5.089, -7.21], [0.019, 2.552, -7.209], [-5.109, 2.567, -7.2], [-2.539, 5.121, -7.191], [-2.578, 2.552, -7.159], [0.009, 3.827, -6.323], [-2.56, 6.395, -6.319], [0.005, 1.278, -6.32], [-2.552, 3.836, -6.307], [-0.001, 6.373, -6.316], [-1.269, 1.274, -5.405], [1.278, 3.832, -5.403], [-3.838, 3.837, -5.393], [-1.268, 3.832, -5.394], [-1.278, 6.39, -5.4], [1.281, 5.108, -4.515], [-3.833, 2.557, -4.51], [1.28, 2.558, -4.511], [-1.277, 5.114, -4.513], [-1.274, 2.548, -4.513], [0.002, 5.112, -3.603], [-2.551, 2.554, -3.602], [-2.553, 5.11, -3.601], [0.001, -0.001, -3.602], [0.004, 2.556, -3.602], [0.0, 6.387, -2.71], [-2.555, 3.832, -2.71], [-2.555, 6.387, -2.71], [0.0, 1.278, -2.71], [0.0, 3.832, -2.71], [1.278, 3.832, -1.807], [-1.278, 1.278, -1.807], [-1.278, 3.832, -1.807], [-1.278, 6.387, -1.807], [-3.832, 3.832, -1.807], [1.278, 5.11, -0.903], [-1.278, 2.555, -0.903], [-1.278, 5.11, -0.903], [-3.832, 2.555, -0.903], [-3.832, 5.11, -0.903], [-2.555, 5.11, 0.0], [0.0, 0.0, 0.0], [0.0, 2.555, 0.0], [0.0, 5.11, 0.0], [-2.555, 2.555, 0.0], [-2.555, 6.387, 0.903], [0.0, 1.278, 0.903], [0.0, 3.832, 0.903], [0.0, 6.387, 0.903], [-2.555, 3.832, 0.903], [-1.278, 3.832, 1.807], [-1.278, 6.387, 1.807], [-3.832, 3.832, 1.807], [1.278, 3.832, 1.807], [-1.278, 1.278, 1.807], [-1.278, 5.11, 2.71], [-3.832, 2.555, 2.71], [-3.832, 5.11, 2.71], [1.278, 5.11, 2.71], [-1.278, 2.555, 2.71], [0.002, 2.55, 3.606], [0.002, 5.106, 3.603], [-2.556, 2.557, 3.6], [-2.555, 5.107, 3.602], [0.001, -0.003, 3.602], [0.001, 1.27, 4.513], [0.007, 3.829, 4.511], [-2.551, 6.385, 4.507], [-2.546, 3.831, 4.511], [0.003, 6.388, 4.503], [-1.27, 3.827, 5.4], [-3.827, 3.828, 5.397], [1.285, 3.837, 5.4], [-1.272, 6.39, 5.393], [-1.277, 1.28, 5.404], [-3.826, 2.552, 6.304], [1.284, 2.559, 6.313], [-1.265, 5.106, 6.304], [-1.271, 2.552, 6.321], [1.289, 5.116, 6.317], [-2.54, 5.106, 7.167], [0.015, 5.08, 7.198], [-2.557, 2.542, 7.196], [-0.001, 2.574, 7.203], [0.018, 0.015, 7.196], [-2.556, 3.797, 8.114], [-2.53, 6.42, 8.115], [0.005, 3.831, 8.12], [-2.552, 1.277, 8.135], [0.018, 1.27, 8.137], [-3.816, 4.091, 8.828], [-1.268, 6.13, 8.835], [1.272, 3.89, 9.053], [-1.265, 3.778, 9.066], [-1.277, 1.267, 9.128], [-3.777, 5.113, 9.852], [-1.312, 5.117, 9.875], [-1.29, 2.559, 9.941], [1.299, 5.09, 9.986], [-2.548, 5.287, 10.737], [0.079, 1.951, 11.305], [-0.041, 5.198, 11.461], [-2.62, 7.265, 11.568], [-2.715, 2.756, 11.547], [-2.66, 4.916, 12.682], [-0.257, 3.497, 12.878], [-1.423, 1.258, 13.002], [1.723, 4.307, 13.938], [-0.843, 5.623, 14.107], [0.607, 1.608, 14.121], [-2.133, 3.039, 14.24], [-4.045, 2.327, 15.638], [-0.132, 3.621, 15.522], [-1.403, 1.071, 15.591], [-2.73, 5.015, 15.574], [0.482, 1.717, 16.931], [-0.798, 5.552, 16.914], [-2.066, 3.027, 16.955], [1.729, 4.288, 16.988], [-2.726, 4.926, 18.34], [-1.481, 1.093, 18.335], [-0.153, 3.655, 18.362], [-3.969, 2.348, 18.343]]}, "structure_relaxed_in_r2scan": {"lattice_angstrom": [[2.555, 5.11, 0.0], [-5.11, 2.555, 0.0], [2.607, 0.371, 34.345]], "species": ["Ga", "Ga", "V", "V", "Co", "Co", "Co", "Co", "V", "Ga", "V", "Ga", "Co", "N", "N", "B", "B", "B", "B", "B", "N", "N", "N", "N", "N", "B", "B", "B", "B", "B", "N", "N", "N", "N", "N", "B", "B", "B", "B", "B", "N", "N", "N", "N", "N", "B", "B", "B", "B", "B", "N", "N", "N", "N", "N", "B", "B", "B", "B", "B", "N", "N", "N", "N", "N", "B", "B", "B", "B", "B", "N", "N", "N", "N", "N", "B", "B", "B", "B", "B", "N", "N", "N", "N", "N", "B", "B", "B", "B", "B", "N", "N", "N", "N", "N", "B", "B", "B", "B", "B", "N", "N", "N", "N", "N", "B", "B", "B", "B", "B", "N", "N", "N", "N", "N", "B", "B", "B", "B", "B", "N", "N", "N", "N", "B", "V", "V", "Co", "Ga", "Co", "Co", "Co", "V", "Ga", "Ga", "V", "Co", "Co", "Co", "Co", "V", "V", "Ga", "Ga", "Co", "Co", "Co", "Co"], "cartesian_positions_angstrom": [[-2.021, 1.431, -14.444], [-3.322, 5.272, -14.412], [-0.756, 3.97, -14.375], [-4.576, 2.7, -14.376], [1.126, 4.632, -12.994], [-2.656, 3.374, -12.991], [-0.122, 2.089, -12.928], [-1.395, 5.88, -12.97], [-2.126, 1.432, -11.723], [-4.707, 2.744, -11.46], [-3.128, 5.308, -11.402], [-0.472, 3.888, -11.237], [-2.645, 3.432, -10.506], [-2.554, 6.442, -9.911], [-2.527, 1.401, -9.863], [-1.3, 6.396, -9.091], [1.341, 3.838, -9.082], [-1.384, 3.826, -9.026], [-3.605, 3.817, -8.942], [-1.524, 1.299, -8.869], [1.274, 2.553, -8.148], [1.264, 5.119, -8.149], [-1.276, 5.101, -8.146], [-1.241, 2.555, -8.123], [-3.846, 2.564, -8.089], [-0.026, 5.094, -7.227], [0.017, 2.55, -7.23], [-5.111, 2.572, -7.22], [-2.547, 5.12, -7.232], [-2.578, 2.554, -7.187], [0.002, 3.828, -6.322], [-2.559, 6.392, -6.326], [-0.001, 1.285, -6.312], [-2.552, 3.837, -6.316], [-0.008, 6.381, -6.315], [-1.279, 1.275, -5.416], [1.278, 3.837, -5.42], [-3.833, 3.834, -5.412], [-1.277, 3.832, -5.415], [-1.285, 6.388, -5.413], [1.277, 5.111, -4.511], [-3.831, 2.556, -4.511], [1.274, 2.558, -4.517], [-1.281, 5.11, -4.514], [-1.276, 2.553, -4.516], [-0.003, 5.11, -3.611], [-2.552, 2.555, -3.611], [-2.56, 5.11, -3.612], [-0.0, -0.0, -3.611], [-0.0, 2.555, -3.611], [0.0, 6.387, -2.71], [-2.555, 3.832, -2.71], [-2.555, 6.387, -2.71], [0.0, 1.278, -2.71], [0.0, 3.832, -2.71], [1.278, 3.832, -1.807], [-1.278, 1.278, -1.807], [-1.278, 3.832, -1.807], [-1.278, 6.387, -1.807], [-3.832, 3.832, -1.807], [1.278, 5.11, -0.903], [-1.278, 2.555, -0.903], [-1.278, 5.11, -0.903], [-3.832, 2.555, -0.903], [-3.832, 5.11, -0.903], [-2.555, 5.11, 0.0], [0.0, 0.0, 0.0], [0.0, 2.555, 0.0], [0.0, 5.11, 0.0], [-2.555, 2.555, 0.0], [-2.555, 6.387, 0.903], [0.0, 1.278, 0.903], [0.0, 3.832, 0.903], [0.0, 6.387, 0.903], [-2.555, 3.832, 0.903], [-1.278, 3.832, 1.807], [-1.278, 6.387, 1.807], [-3.832, 3.832, 1.807], [1.278, 3.832, 1.807], [-1.278, 1.278, 1.807], [-1.278, 5.11, 2.71], [-3.832, 2.555, 2.71], [-3.832, 5.11, 2.71], [1.278, 5.11, 2.71], [-1.278, 2.555, 2.71], [0.0, 2.557, 3.613], [-0.0, 5.11, 3.613], [-2.555, 2.551, 3.611], [-2.555, 5.109, 3.611], [-0.0, 0.002, 3.612], [0.004, 1.28, 4.513], [-0.002, 3.833, 4.518], [-2.555, 6.388, 4.51], [-2.558, 3.829, 4.51], [-0.001, 6.386, 4.516], [-1.283, 3.828, 5.416], [-3.831, 3.831, 5.417], [1.28, 3.837, 5.416], [-1.28, 6.389, 5.414], [-1.275, 1.276, 5.418], [-3.833, 2.554, 6.313], [1.274, 2.56, 6.318], [-1.275, 5.107, 6.315], [-1.281, 2.549, 6.32], [1.276, 5.114, 6.324], [-2.555, 5.108, 7.197], [0.004, 5.092, 7.229], [-2.562, 2.546, 7.225], [-0.01, 2.57, 7.228], [0.006, 0.01, 7.224], [-2.562, 3.804, 8.118], [-2.548, 6.413, 8.117], [-0.003, 3.833, 8.124], [-2.564, 1.28, 8.14], [0.001, 1.274, 8.137], [-3.828, 4.028, 8.886], [-1.285, 6.184, 8.887], [1.257, 3.884, 9.075], [-1.26, 3.779, 9.083], [-1.284, 1.275, 9.156], [-3.771, 5.116, 9.84], [-1.332, 5.108, 9.86], [-1.286, 2.562, 9.969], [1.288, 5.094, 9.975], [-2.558, 5.229, 10.737], [0.148, 2.023, 11.352], [-0.064, 5.296, 11.423], [-2.59, 7.237, 11.608], [-2.609, 2.828, 11.551], [-2.612, 4.988, 12.695], [-0.055, 3.634, 12.876], [-1.353, 1.268, 12.992], [1.858, 4.364, 14.169], [-0.772, 5.684, 14.179], [0.67, 1.699, 14.211], [-2.005, 3.09, 14.241], [-3.9, 2.412, 15.69], [-0.056, 3.705, 15.592], [-1.339, 1.158, 15.648], [-2.612, 5.018, 15.65], [0.566, 1.805, 17.068], [-0.695, 5.621, 17.067], [-1.97, 3.08, 17.08], [1.834, 4.355, 17.088], [-2.612, 4.99, 18.508], [-1.345, 1.164, 18.519], [-0.073, 3.717, 18.519], [-3.892, 2.436, 18.504]]}}], "notes_on_the_results": {"why_null": "Values of interface_energy_with_no_reservoir_J_per_m2 that aren't known to be sound are left out.", "notes": ["the search could add or remove atoms at the chemical potentials given, as if from a reservoir, and the interface energy includes what that gained", "the learned potential has no spin; in r²SCAN the moments were started parallel, and some may have turned over; no other start was tried, though another order may lie lower, and the real crystal may be antiferromagnetic or nonmagnetic"]}, "run_times": ["structure search with the learned potential PET-MAD (148 atoms): 942 s on 16 vCPUs (AMD EPYC).", "r²SCAN relaxation in our DFT code (148 atoms): 3,493 s on 16 vCPUs (Intel Xeon).", "r²SCAN single point in our DFT code (148 atoms): 5,598 s on 16 vCPUs (Intel Xeon).", "r²SCAN relaxation of the bulk contact, strained and unstrained, in our DFT code (4 atoms): 376 s on 4 vCPUs (Intel Xeon)."]}